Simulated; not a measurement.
{"formula": "Cu2Ga2TeSe3", "space_group": "C2", "property": "band gap under pressure", "method": {"name": "r²SCAN, from cells of slightly less and more volume with the shape and atoms relaxed, at 0 K", "program": "dft", "known_error": "In our tests of r²SCAN on nine mostly stiff crystals without moments, the gap's dE/d ln V was on average 1.0 eV from the measured one and its dE/dP 7 meV per GPa, though a soft crystal's error per GPa can be many times that."}, "notes": ["The slopes leave out spin–orbit coupling, which can change them.", "The remaining notes are on the crystal's structure and ground state.", "r²SCAN puts Cu's and Ag's filled d levels too high, so such a compound's gap is typically 0.6 to 1.1 eV too narrow, and can close."], "structure": {"cell": {"a": 12.648, "b": 5.708, "c": 5.725, "beta": 116.41}, "sites": [["Cu", "4c", 0.1316, 0, 0.8688], ["Ga", "4c", 0.1282, 0.5232, 0.388], ["Te", "2a", 0, 0.2506, 0], ["Se", "2b", 0, 0.7701, 0.5], ["Se", "4c", 0.2498, 0.2641, 0.7513]], "relaxed_in": "r²SCAN", "starting_structure": "a calculated one from the Open Quantum Materials Database"}, "values": {"gap_slope_with_pressure_meV_per_GPa": 64.7, "gap_slope_with_log_volume_eV": -4.21, "least_direct_gap_slope_with_log_volume_eV": -4.21, "hydrostatic_bulk_modulus_GPa": 65.1}, "ground_state": {"method": "r²SCAN", "program": "dft", "energy_above_hull_meV_per_atom": 14, "band_gap_eV": 0.57, "band_gap_with_spin_orbit_eV": 0.51, "magnetic_order": "none"}, "notes_on_the_results": {"notes": ["With 2% less and more volume (steps of 0.02 in ln V), and the shape and atoms relaxed, the pressure changes by +1.36 and −1.24 GPa, which is a bulk modulus of 65.1 GPa. Each 1% of volume changes a by 0.33%, b by 0.33% and c by 0.34%, and the angles too.", "The r²SCAN gap changes by +85 meV when squeezed and by −83 meV when stretched, so dE/d ln V is −4.21 eV and dE/dP is 64.7 meV per GPa.", "The gap stays direct, so the least direct gap has nearly the same slope."]}, "run_times": {"this_property": ["r²SCAN relaxation in a fixed cell, 7 runs (8 atoms, 200 k-points): from 10 s (1 step) to 21 s (4 steps) on 16 vCPUs (AMD EPYC), summing to 1.9 min.", "r²SCAN single point with band energies, 3 runs (8 atoms, 128 k-points, bands at 48 k-points): 18 to 20 s each on 4 vCPUs (AMD EPYC), summing to 56 s.", "Together these used 34 vCPU-minutes."]}}